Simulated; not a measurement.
{"property": "capture of carriers at a defect's level", "host": "rhombohedral LaAlO₃", "formula": "LaAlO3", "space_group": "R-3c", "defect": "Mg on a site of Al", "symbol": "Mg_Al", "level": "(+1/0)", "series": ["Capture at the levels of Mg_Al in rhombohedral LaAlO₃", "Capture at the (+1/0) level of Mg_Al in rhombohedral LaAlO₃, alone and with a neighbouring defect", "Capture at the (+1/0) level of defects on a site of Al in rhombohedral LaAlO₃", "Capture at the (+1/0) level of Mg on a cation's site, in several hosts"], "method": "Every value is calculated by DFT, and not measured, in our plane-wave PAW DFT code. Each is under its method's name: the screened hybrid HSE06; DD-r²SCAN, which is r²SCAN with a share of 1/ε∞ = 0.226 of unscreened exact exchange; the middle-range hybrid HISS; or plain r²SCAN, whose gap is too narrow. The cell has 160 sites, on r²SCAN's lattice, with one mean-value k-point and smooth cutoffs centred on 510 eV (HSE06 and HISS) and 540 eV (DD-r²SCAN and r²SCAN). Each charge's start came from a search of many sites, shapes and spins in r²SCAN and HSE06, on an earlier build. HSE06 relaxed those starts. To find two states that a downhill path joins, one charge's structure is then given the other charge and relaxed. Each method relaxed both states at those spins, and followed each along the line through the minima, with closed shells kept unpolarised. Lower electronic states were searched for at both minima's structures, and not at the other points. The points take a looser SCF tolerance than the default, which moved a test's energy by under 0.2 meV. Where the carrier leaves its orbital on the defect, the difference of the two curves is extended as a straight line. Levels have Kumagai and Oba's correction (Phys. Rev. B 89, 195205), and count from that method's own band edges. The ions beyond the cell are added, as a second vibration that a point charge displaces, to the relaxation energies, Huang–Rhys factors, light, barriers and cross-sections. Cross-sections follow Alkauskas, Yan and Van de Walle (Phys. Rev. B 90, 075202), on each method's anharmonic curves. All take HSE06's electron–phonon coupling with the bands within 26 meV of the edge, uncorrected for the cell's charge, and a point charge's Sommerfeld factor at HSE06's harmonic mean mass. That analysis is by our own code. There is no spin–orbit coupling, dispersion term, vibrational entropy or narrowing of the gap by vibrations.", "lab_check": {"result": "This kind missed most of the marks that were set before it was compared with measurements. Only its levels passed. The figures are HSE06's, mostly for Si, Ge and GaN, and no gate oxide or silicon nitride was checked.", "levels": "Passed in HSE06 and DD-r²SCAN, and missed in the other two. 55 of 57 were found, and missed by 0.13 eV on average (10% of the gap), and by up to 0.67. DD-r²SCAN's missed by 0.13, HISS's by 0.18 and r²SCAN's by 0.28. Differences within a host missed by 0.14 eV, which is 90% of their mean size, though those over 0.2 eV had the right sign in 93% of pairs. The only three in oxides (Ga₂O₃ and ZnO) were all about 0.4 eV too shallow (34 to 71% of their depth). HSE06's gaps of GaN and AlN are 8% too narrow, and the other hybrids' 5 to 16% too wide. Oxides' gaps may be further off.", "relaxation_energies": "Missed. 20 were too large by 0.17 eV on average (53% of the measured mean), as an offset and not a factor, and the other hybrids' were larger still. In GaN about 0.07 eV of that comes from how the measured ones are defined. Changes within a host were good to 28%, and those over 0.1 eV had the right sign in 96% of pairs. Ten phonon energies were 37% too low, largely as they leave out the ions beyond the cell.", "light": "Missed. All 16 energies were too low, by 0.45 eV on average (17%; DD-r²SCAN's missed by 12% and HISS's by 11%) and by up to 1.3 in ZnO, though changes over 0.2 eV within a host all had the right sign. Ten widths in GaN were within 11% on average, but their order was unreliable.", "cross_sections": "Missed badly. 30 of 44 got a value. The 16 that release under three times their relaxation energy were off by a median factor of 10, and by up to 10⁵. The other 14 were off by a median factor of about 6,000, and by up to 10¹⁰ or more, nearly all too low, as were all 7 at attractive centres.", "barriers": "Missed. The cross-sections' own had a value for only 11, which missed by 0.02 eV on average, or as much as their size. Of the 16 classical barriers on the curves, 8 were under 0.1 eV, and the rest were 0.12 to 2.3 eV. So a high barrier or a small cross-section here doesn't show that the real capture is slow."}, "known_error": "A random sample, of 69 levels of 25 defects, was repeated in HSE06 in a cell about twice as large, at one k-point. In gaps over 2 eV the levels moved by 0.3% of the gap on average, the relaxation energies by 1.5% of their mean and the barriers by 5% of theirs. In narrower gaps those were 1.3%, 7% and 27%, the last mostly in a few cases. Cross-sections typically moved under twofold, but at worst by over 10⁵ (in Ge). By the later, fuller set of those repeats, about one in nine distances between the minima, and one in seven Huang–Rhys factors, moved by 10% or more. Searching 26 crossings in all coordinates changed their barriers by about 20% of their mean, and lowered 5 by over 0.1 eV. In a small cell, VASP's HSE06 repeated 172 sums of the two relaxation energies to 0.3% of their mean in the wider gaps, and to 0.5% in the narrower. In one more it ended in another electronic state, and was 55% higher. A barrier that rests on an extended curve is rough. Searching 61 defects again, with three times the random moves, found a lower state at 7 of their 183 stable charges (4%).", "definitions": "Q is the mass-weighted distance along the straight line from the higher charge's minimum (x = 0) to the lower's (x = 1). A charge's relaxation energy is its energy at the other's structure above its own minimum. Its phonon energy is from the cell's curvature along Q about that minimum, and its Huang–Rhys factor counts the phonons in its relaxation. A barrier on the curves is the least classical energy at which the two states meet, with the carrier at its band's edge. Tunnelling or a crossing off the line can make a real activation energy far lower, and a repulsive centre's field adds to it. Marcus's is (released − λ)²/4λ, for the mean relaxation energy λ, where the two are within twofold. A capture is inverted if it releases more than the final charge's relaxation energy. Light's energies are vertical ones, between the level and that band's edge. They're given where they lie in the gap and both charges keep the carrier on the defect, and don't show that it glows. A width is at half height, for a Gaussian. It takes one vibration along the line for all those in the cell, and so is narrower than they would give wherever soft and stiff ones both take part. A cross-section is for direct capture by many phonons alone, into one final structure, and is the coefficient over √(3kT/m), with the density-of-states mass. It leaves out capture through excited or hydrogen-like states, other vibrations, Auger capture and light, so a real one can be far larger. The carrier is taken to be in its band, though many oxides trap holes by themselves. A host's atom between the sites, with an empty site beside it, has sometimes just swung aside by about 1 Å, with its bonds whole. A small v is a vacancy.", "notes_with_values_in_HSE06_unless_they_name_another_method": ["Some of these results are doubtful; see the notes after them."], "band_gap_eV": {"HSE06": 5.47, "DD-r²SCAN": 6.24, "HISS": 6.16, "r²SCAN": 4.39}, "level_above_valence_band_eV": {"HSE06": 0.21, "DD-r²SCAN": 0.64, "HISS": 0.57}, "distance_between_the_minima_u½Å": {"HSE06": 2.73, "DD-r²SCAN": 2.77, "HISS": 2.96}, "longest_move_of_an_atom_Å": {"HSE06": 0.18, "DD-r²SCAN": 0.19, "HISS": 0.21}, "part_of_each_relaxation_energy_from_ions_beyond_the_cell_eV": 0.33, "states": [{"charge": 1, "net_spin_μB": 2, "structure_in_HSE06": "One Mg lies on a 6-fold site of Al, with 6 O at 1.98 to 2.10 Å.", "relaxation_is_a_rough_one_from_an_extended_curve_in": "HSE06, DD-r²SCAN and HISS", "relaxation_energy_eV": {"HSE06": 0.91, "DD-r²SCAN": 0.88, "HISS": 1.09}, "phonon_energy_meV": {"HSE06": 26, "DD-r²SCAN": 28, "HISS": 29}, "Huang_Rhys_factor": {"HSE06": 27.0, "DD-r²SCAN": 24.0, "HISS": 30.0}}, {"charge": 0, "net_spin_μB": 1, "structure_in_HSE06": "One Mg lies on a 6-fold site of Al, with 6 O at 1.98 to 2.10 Å.", "relaxation_energy_eV": {"HSE06": 1.25, "DD-r²SCAN": 1.42, "HISS": 1.59}, "phonon_energy_meV": {"HSE06": 33, "DD-r²SCAN": 34, "HISS": 35}, "Huang_Rhys_factor": {"HSE06": 32.0, "DD-r²SCAN": 36.0, "HISS": 41.0}}], "electron_capture": {"reaction": "Mg_Al(+1) + e⁻ → Mg_Al(0)", "centre": "attractive", "energy_released_eV": {"HSE06": 5.25, "DD-r²SCAN": 5.61, "HISS": 5.59}, "barrier_rests_on_an_extended_curve_in": "HSE06, DD-r²SCAN and HISS", "barrier_on_the_curves_eV": {"HSE06": "over 2.5", "DD-r²SCAN": "over 2.5"}, "Marcus's_barrier_eV": {"HSE06": "over 2.5", "DD-r²SCAN": "over 2.5", "HISS": "over 2.5"}, "emitted_light_eV": {"HSE06": 4.0, "DD-r²SCAN": 4.19, "HISS": 4.01}, "its_width_at_0_K_eV": {"DD-r²SCAN": 0.63, "HISS": 0.66}, "no_cross_section": "No usable electron–phonon coupling was obtained."}, "hole_capture": {"reaction": "Mg_Al(0) + h⁺ → Mg_Al(+1)", "centre": "neutral", "energy_released_eV": {"HSE06": 0.21, "DD-r²SCAN": 0.64, "HISS": 0.57}, "barrier_rests_on_an_extended_curve_in": "HSE06, DD-r²SCAN and HISS", "barrier_on_the_curves_eV": {"DD-r²SCAN": 0.02, "HISS": 0.08}, "Marcus's_barrier_eV": {"HSE06": 0.17, "DD-r²SCAN": 0.06, "HISS": 0.11}, "absorbed_light_that_frees_the_carrier_eV": {"HSE06": 1.46, "DD-r²SCAN": 2.06, "HISS": 2.15}, "no_cross_section": "No usable electron–phonon coupling was obtained."}, "agreement_between_methods": {"the_level_lies": {"in the gap's lower half": "HSE06, DD-r²SCAN and HISS"}, "the_lower_barrier_on_the_curves_is": {"the hole's": "HSE06, DD-r²SCAN and HISS"}, "the_electron's_capture_is": {"inverted": "HSE06, DD-r²SCAN and HISS"}, "the_hole's_capture_is": {"not inverted": "HSE06, DD-r²SCAN and HISS"}, "range_of_λ_among_the_hybrids_as_percent_of_its_mean": 22}, "atoms_in_HSE06": {"orbital_that_takes_the_carrier": "By Löwdin's projections at x = 0.5 and one k-point, which can make like atoms differ, it has 31% on O5 (mostly p), 30% on O7 (mostly p) and 7% on O10 (mostly p), and 15% on the half of the atoms that is furthest from the defect.", "bonds_and_near_distances_that_change_most_Å_from_+1_to_0": ["O5–O7 2.33 → 2.64", "La4–O5 2.884 → 2.676", "La8–O7 2.798 → 2.639", "La5–O5 3.096 → 2.946", "O7–La7 2.602 → 2.471", "La3–O9 2.761 → 2.889", "La6–O10 2.767 → 2.664"], "columns": "atom | place at x = 0, in Å from the defect's middle | move to x = 1, in Å | moments at x = 0 and 1, in μB | Bader charges likewise", "nearest_atoms": ["Mg1 | 0.00 0.00 0.00 | -0.02 -0.02 0.01 | 0.02 0.01 | 1.74 1.74", "O1 | 1.24 1.03 -1.15 | 0.01 -0.01 0.01 | 0.01 0.01 | -1.56 -1.56", "O2 | 1.50 -0.65 1.12 | -0.02 0.03 0.06 | 0.01 0.00 | -1.56 -1.56", "O3 | -0.31 1.61 1.12 | -0.01 0.02 -0.01 | 0.03 0.03 | -1.55 -1.55", "O4 | -1.31 -1.06 1.06 | -0.04 0.06 0.06 | 0.04 0.01 | -1.54 -1.56", "O5 | 0.29 -1.61 -1.28 | -0.09 -0.02 0.15 | 0.41 0.00 | -1.26 -1.56", "O6 | -1.59 0.51 -1.27 | 0.00 0.03 0.01 | 0.39 0.40 | -1.28 -1.27", "La1 | 2.65 1.55 1.10 | 0.00 -0.01 0.00 | 0.00 0.00 | 2.19 2.19", "La2 | -0.03 0.00 3.26 | -0.01 0.00 0.00 | 0.00 0.00 | 2.20 2.19", "La3 | 2.74 -1.53 -1.02 | -0.10 -0.01 -0.04 | 0.00 0.00 | 2.20 2.19", "La4 | 0.00 -3.13 1.15 | -0.02 0.05 -0.04 | 0.00 0.00 | 2.19 2.19", "La5 | -2.79 -1.62 -1.02 | 0.06 -0.01 0.01 | 0.00 0.00 | 2.19 2.19", "O7 | 1.39 -2.43 -3.17 | 0.02 -0.09 -0.13 | 0.41 0.00 | -1.28 -1.59", "O8 | -2.83 -0.01 -3.17 | -0.01 0.00 0.01 | 0.42 0.40 | -1.28 -1.29", "O9 | 5.50 -1.54 -1.08 | 0.03 0.00 -0.01 | 0.00 0.00 | -1.59 -1.59", "La6 | 2.65 -1.54 -7.64 | 0.00 -0.01 0.01 | 0.00 0.00 | 2.20 2.19", "La7 | 2.67 -4.69 -3.22 | -0.02 0.04 -0.03 | 0.01 0.00 | 2.20 2.19", "La8 | -0.05 -3.10 -5.48 | 0.03 0.00 0.03 | 0.00 0.00 | 2.20 2.19", "O10 | 2.75 -3.10 -5.36 | 0.10 0.01 -0.11 | 0.05 0.00 | -1.57 -1.59"]}, "curves_in_HSE06": {"columns": "x | Q in u½Å | the cell's energy in eV above its own minimum, of Mg_Al(+1) | of Mg_Al(0). Brackets mark a point that the curve leaves out, as one charge's electrons are changing their state there or before it, and a dash one that wasn't obtained.", "points": ["-1.78 | -4.86 | 2.634 | –", "-1.36 | -3.71 | 1.426 | –", "-0.93 | -2.54 | 0.624 | –", "-0.51 | -1.40 | 0.177 | (1.210)", "0.00 | 0.00 | 0.000 | (0.923)", "0.25 | 0.68 | 0.035 | 0.546", "0.50 | 1.36 | 0.125 | 0.243", "0.75 | 2.05 | (0.227) | 0.061", "1.00 | 2.73 | (0.229) | 0.000", "1.38 | 3.76 | (0.374) | 0.142", "1.78 | 4.85 | (0.823) | 0.605", "2.18 | 5.95 | (1.604) | 1.407", "2.59 | 7.07 | (2.781) | 2.609"]}, "host_crystal": {"primitive_cell_Å": ["-2.6844 1.5498 4.3704", "-2.6844 -1.5498 -4.3704", "0.0000 -3.0997 4.3704"], "supercell_matrix": [[-1, 1, -1], [-1, 1, 3], [3, 1, -1]], "nearest_image_Å": 13.1, "means_over_directions_in_r²SCAN": {"optical_permittivity": 4.42, "static_permittivity": 27.1, "mean_longitudinal_optical_phonon_meV": 78}, "masses_of_one_band_and_valley_in_HSE06": {"electron": {"density_of_states": 0.57, "harmonic_mean": 0.56}, "hole": {"density_of_states": 2.6, "harmonic_mean": 1.6}}}, "notes_on_the_results": {"notes_with_values_in_HSE06_unless_they_name_another_method": ["In HSE06 the carrier changes its orbital on the defect between the minima. The curves keep to one orbital, so barriers beyond that change are less sure.", "In r²SCAN a carrier spread over the cell on relaxing, so there are no values."]}, "run_times": ["HSE06 relaxation and search for lower electronic states in our DFT code, 3 runs (160 atoms): 27 to 84 s each on one H100.", "HSE06 in our DFT code: both charges' relaxations, the points of both curves, and the searches for lower electronic states (160 atoms): 226 s on one H100.", "HSE06 relaxation of the perfect supercell, and band edges in the primitive cell, in our DFT code (160 atoms): 13 s on one H100.", "HSE06 electron–phonon couplings with the band edges in our DFT code (160 atoms): 108 s on one H100.", "DD-r²SCAN in our DFT code: both charges' relaxations, the points of both curves, and the searches for lower electronic states (160 atoms): 266 s on one H100.", "DD-r²SCAN relaxation of the perfect supercell, and band edges in the primitive cell, in our DFT code (160 atoms): 14 s on one H100.", "HISS in our DFT code: both charges' relaxations, the points of both curves, and the searches for lower electronic states (160 atoms): 346 s on one H100.", "HISS relaxation of the perfect supercell, and band edges in the primitive cell, in our DFT code (160 atoms): 25 s on one H100.", "r²SCAN in our DFT code: both charges' relaxations, the points of both curves, and the searches for lower electronic states (160 atoms): 1,304 s on 32 vCPUs (AMD EPYC 9755).", "r²SCAN relaxation of the perfect supercell, and band edges in the primitive cell, in our DFT code (160 atoms): 40 s on 32 vCPUs (Intel Xeon)."]}